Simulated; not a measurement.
{"formula": "K2HgZn2Se4", "space_group": "C2/m", "property": "relaxed structure and formation energy", "method": {"name": "r²SCAN+rVV10", "program": "dft"}, "notes": ["A learned potential took the relaxation's first steps, and DFT finished it. No distortion of lower symmetry was looked for, except any that an order of spins or orbitals brings, so the crystal may be unstable against one.", "The values with spin–orbit coupling rest on a further run, with no atom moved. All the others leave it out.", "The hull is built from a list of measured and predicted phases of these elements, in the same method. Most of those were relaxed by a learned potential and then loosely by DFT, which in a few left the potential's cell as it was.", "A label such as Se1 counts that element's sites, in the structure's order.", "Our list of phases has no other structure of this formula, so none was compared.", "Without spin–orbit coupling, a narrow gap in r²SCAN+rVV10 of a compound of Sb, Te, Hg or Tl can be too wide as well as too narrow."], "values": {"formation_energy_eV_per_atom": -0.906, "energy_above_hull_meV_per_atom": 31, "cohesive_energy_eV_per_atom": 2.77, "band_gap_eV": 1.09, "gap_is_direct": true, "least_direct_gap_eV": 1.09, "density_g_per_cm3": 5.18, "volume_Å3_per_atom": 25.83, "magnetic_order": "none", "formation_energy_with_spin_orbit_eV_per_atom": -0.905, "band_gap_with_spin_orbit_eV": 1.08, "least_direct_gap_with_spin_orbit_eV": 1.08, "dimensions_of_bonding": 3, "is_polar": false, "nearest_neighbours_Å": {"Zn–Se": 2.42, "Hg–Se": 2.77, "K–Se": 3.37}, "neighbours": {"K": "7 Se at 3.37 to 3.44 Å", "Hg": "6 Se (4 at 2.77 and 2 at 3.38 Å) [HgSe₄ square]", "Zn": "4 Se (1 at 2.42, 2 at 2.48 and 1 at 2.57 Å) [ZnSe₄ tetrahedron, angles 103 to 116°]", "Se1": "3 Zn (2 at 2.48 and 1 at 2.57 Å), 3 K (2 at 3.37 and 1 at 3.38 Å) and 1 Hg at 3.38 Å", "Se2": "1 Zn at 2.42 Å, 2 Hg at 2.77 Å and 4 K (2 at 3.39 and 2 at 3.44 Å)"}, "shortest_distances_of_other_pairs_Å": {"Zn–Zn": 3.13, "Hg–Zn": 3.51, "K–Hg": 3.82, "K–Zn": 3.84, "K–K": 3.93}, "lowest_mixture_of_other_formulas": [{"formula": "K2Zn3Se4", "space_group": "Ibam", "share_of_atoms": 0.667, "formation_energy_eV_per_atom": -1.054, "structure_is_from": "the Materials Project"}, {"formula": "K2Hg3Se4", "space_group": "Pbcn", "share_of_atoms": 0.333, "formation_energy_eV_per_atom": -0.702, "structure_is_from": "the Materials Project"}], "energy_above_that_mixture_meV_per_atom": 31}, "structure": {"cell": {"a": 16.359, "b": 4.006, "c": 7.533, "beta": 109.68}, "sites": [["K", "4i", 0.1241, 0, 0.5299], ["Hg", "2a", 0, 0, 0], ["Zn", "4i", 0.3252, 0, 0.0105], ["Se", "4i", 0.2187, 0, 0.1948], ["Se", "4i", 0.4732, 0, 0.2277]], "relaxed_in": "r²SCAN+rVV10", "before_relaxation": {"source": "a calculated one from the Alexandria database", "space_group": "C2/m", "cell": {"a": 16.891, "b": 4.073, "c": 7.664, "beta": 109.79}, "sites": [["K", "4i", 0.1245, 0, 0.5288], ["Hg", "2a", 0, 0, 0], ["Zn", "4i", 0.3243, 0, 0.0095], ["Se", "4i", 0.2203, 0, 0.1938], ["Se", "4i", 0.4709, 0, 0.223]]}}, "notes_on_the_results": {"notes": ["Through its 6 Se, Hg shares edges with 2 Hg and 4 Zn, and corners with 2 Zn. Through its 4 Se, Zn shares edges with 2 Hg and 2 Zn, and corners with 1 Hg and 2 Zn (Zn–Se–Zn 107°). That count leaves out K.", "The formation energy is relative to bcc K, solid Hg, hcp Zn and trigonal Se.", "No moments survive from a start with parallel spins.", "The band gap is direct, at Γ. The conduction bands are as low at the zone-boundary point k = (0.5, 0.5, 0), to within 0.01 eV. Here k is in the reciprocal axes of the conventional cell."], "on_the_method": {"known_error": "On compounds with a large volume per atom in our tests, it missed measured formation enthalpies by 0.06 eV per atom and volumes by 1.7% on average. Its competing phases and elements may have used any of our builds. Put on one zero, their energies agreed within 0.13 meV per atom in nine of ten, but about one magnetic run in fifty ended in another state."}}, "run_times": {"relaxation_and_ground_state": ["The learned potential PET-MAD, first guess at the structure, which DFT may not use (9 atoms): 13 s on 4 vCPUs (AMD EPYC).", "r²SCAN+rVV10 single point, 3 runs (9 atoms): from 10 s (24 k-points) to 30 s (160 k-points) on 4 vCPUs (Intel Xeon), summing to 64 s.", "r²SCAN+rVV10 relaxation (9 atoms, 48 k-points, 6 steps): 5 s on 16 vCPUs (AMD EPYC).", "r²SCAN+rVV10 single point with band energies (9 atoms, 48 k-points, bands at 88 k-points): 12 s on 16 vCPUs (Intel Xeon).", "r²SCAN+rVV10 single point with band energies (9 atoms, 48 k-points, bands at 13 k-points): 18 s on 4 vCPUs (Intel Xeon).", "r²SCAN+rVV10+SOC single point with band energies (9 atoms, 24 k-points, bands at 9 k-points): 4 s on 16 vCPUs (AMD EPYC).", "Together these used 12 vCPU-minutes."]}}